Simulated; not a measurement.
{"material": "amorphous Si₅₀Sr₃₀Ti₂₀ oxide", "family": "silicate glasses and oxynitrides", "design": {"base": "Si", "second": "Sr", "second_percent": 30, "third": "Ti", "third_percent": 20, "fourth": null, "fourth_percent": 0, "nitrogen": 0}, "nominal_atomic_percent": {"O": 62.96, "Si": 18.52, "Sr": 11.11, "Ti": 7.41}, "method": "One cell of this glass, which learned potentials quenched from the melt and DFT then relaxed. One cell's values scatter about the glass's. Springs kept the hot anions from pairing. So fast a quench leaves more disorder than a real glass has, and the composition may really crystallise or unmix. VASP then calculated the cells in r²SCAN+rVV10 at one k-point, without spin. A cell counts as relaxed if no force is over 0.15 eV/Å. A learned potential proposes how the ions follow a strain or a field, and directions in which it slides are pinned. That can leave one cell's modulus a fifth too high. The moduli are Voigt's averages, an upper bound. Neighbours are counted within 1.32 times the cation's usual distance to its three nearest anions, and their means are over the cations. The mean bond length averages each kind of bond's median. The formation energy is from the elements' crystals and molecules, whose runs had their own cutoff and k-meshes, with no correction. The electrons' responses are plain r²SCAN's. The spectrum is of independent electrons on a finer mesh, with the empty bands raised by HSE06's shift. Tauc's line is fitted where α is 30,000 to 200,000 per cm, and no gap is given where it ends well below the cells' lowest transitions. The index is at 633 nm, from ε∞ in a finite field, with that spectrum's dispersion.", "check_against_measurements": {"summary": "Against measurements on dense films and bulk glasses of oxides and oxynitrides, this method's mean error, and its root-mean-square error in a change, were: density 1% low and 5% (45 cases); Young's modulus 18% low and 21% (29 cases); index 1% high and 3% (34 cases); dielectric constant κ 3% low and 37% (76 cases); Tauc gap 13% low and 23% (31 cases, and 1 with no value). Over amorphous materials of all sorts, they were 1% high and 2% for 50 bond lengths, and 1% high and 13% for 53 coordination numbers. No formation energy or thermal conductivity was compared.", "properties": {"density": {"bar": "met", "least_change_taken_as_resolved": "12%"}, "Young's modulus": {"bar": "missed, with an error in a change of 21% (23% among films), against a bar of 11% and 64% for predicting no change", "least_change_taken_as_resolved": "26%"}, "refractive index": {"bar": "missed, with an error in a change of 4.1% among films, against a bar of 3.5% and 19% for predicting no change", "least_change_taken_as_resolved": "7%"}, "dielectric constant κ": {"bar": "missed, with an error in a change of 37% (45% among films), against a bar of 15% and 90% for predicting no change", "least_change_taken_as_resolved": "45%"}, "Tauc gap": {"bar": "missed, with an error in a change of 23%, against a bar of 9% and 39% for predicting no change", "least_change_taken_as_resolved": "26%"}, "mean bond length": {"bar": "missed, with an error in a change of 2.7% among films, against a bar of 2% and 22% for predicting no change", "least_change_taken_as_resolved": "4%"}, "mean coordination number": {"bar": "missed, with an error in a change of 13% (15% among films), against a bar of 10% and 69% for predicting no change", "least_change_taken_as_resolved": "17%"}}}, "atoms_in_the_cell": {"O": 61, "Si": 18, "Sr": 11, "Ti": 7}, "density_g_per_cm3": 3.478, "youngs_modulus_gpa": 78.927, "mean_coordination": 5.306, "mean_bond_length_angstrom": 2.097, "formation_energy_ev_per_atom": -3.175, "static_dielectric_constant": 9.187, "refractive_index": 1.736, "tauc_gap_ev": 4.549, "bulk_modulus_gpa": 56.458, "shear_modulus_gpa": 31.147, "electronic_dielectric_constant": 2.939, "hse06_gap_between_levels_at_gamma_ev": 4.216, "failures": [], "structure_from_the_learned_potential": {"cubic_cell_side_angstrom": 11.002, "positions_angstrom": {"O": [[5.869, 7.955, 2.113], [2.438, 10.41, 4.659], [8.042, 7.078, 0.349], [8.526, 5.075, 6.509], [7.095, 10.389, 2.369], [6.607, 1.366, 8.201], [7.729, 4.563, 4.205], [6.328, 3.339, 10.016], [10.813, 2.962, 6.071], [8.776, 4.424, 0.092], [6.262, 4.112, 7.544], [4.523, 10.446, 1.664], [8.33, 0.052, 9.634], [1.097, 2.922, 8.593], [1.341, 8.593, 5.926], [0.741, 2.602, 3.554], [2.258, 5.637, 2.015], [9.159, 2.805, 2.168], [3.347, 3.539, 7.281], [6.264, 9.18, 10.9], [1.964, 2.44, 0.73], [3.776, 2.185, 5.0], [6.35, 9.574, 7.815], [9.059, 9.57, 0.808], [1.995, 4.231, 5.191], [4.209, 6.668, 8.345], [4.609, 4.678, 5.215], [0.84, 7.632, 3.167], [4.57, 6.757, 0.153], [5.493, 0.247, 5.587], [10.29, 9.982, 4.654], [3.724, 8.887, 10.078], [8.813, 6.986, 4.454], [3.6, 1.608, 9.877], [6.748, 3.939, 1.58], [6.287, 1.38, 0.791], [2.977, 4.193, 9.907], [10.563, 4.887, 4.334], [8.446, 2.761, 8.416], [10.496, 6.211, 10.465], [5.342, 1.285, 3.207], [2.873, 8.223, 1.654], [10.165, 1.214, 8.238], [7.177, 8.972, 5.159], [8.451, 0.158, 6.89], [3.453, 7.09, 3.879], [8.235, 6.029, 9.052], [6.358, 6.501, 5.527], [2.044, 10.692, 7.464], [0.823, 10.309, 2.453], [10.318, 0.817, 0.291], [9.06, 5.43, 2.328], [10.666, 9.726, 9.744], [1.501, 7.173, 9.707], [10.501, 7.071, 7.874], [3.896, 9.058, 6.429], [1.644, 5.416, 8.059], [4.439, 3.297, 0.872], [8.312, 7.533, 7.025], [10.287, 4.84, 8.376], [6.394, 2.715, 5.288]], "Si": [[5.989, 2.938, 0.524], [9.066, 5.448, 3.981], [7.667, 7.455, 5.525], [8.439, 1.009, 8.32], [5.864, 0.328, 1.96], [2.31, 3.987, 8.432], [3.229, 2.822, 10.837], [2.31, 7.066, 2.737], [0.385, 6.185, 8.948], [2.47, 9.769, 6.208], [8.874, 5.95, 10.553], [6.786, 2.966, 8.51], [9.117, 6.089, 7.632], [5.339, 1.653, 4.798], [9.58, 10.589, 10.602], [8.398, 4.062, 1.654], [3.458, 3.647, 5.654], [0.509, 3.614, 4.755]], "Sr": [[0.414, 8.403, 0.693], [4.408, 10.828, 8.5], [2.484, 1.039, 2.8], [1.197, 0.719, 9.687], [0.421, 4.063, 1.551], [3.029, 6.709, 6.22], [4.881, 5.544, 2.449], [4.821, 9.114, 4.115], [10.463, 9.528, 7.212], [9.629, 0.507, 2.67], [6.373, 7.524, 8.982]], "Ti": [[6.653, 4.573, 5.755], [10.397, 3.014, 7.804], [6.901, 10.329, 6.408], [0.785, 9.387, 4.028], [3.365, 7.053, 9.785], [4.502, 8.62, 0.793], [7.353, 8.707, 1.168]]}}, "structure_relaxed_by_dft": {"cubic_cell_side_angstrom": 10.99, "positions_angstrom": {"O": [[5.855, 7.942, 2.119], [2.43, 10.394, 4.652], [8.035, 7.066, 0.35], [8.506, 5.068, 6.478], [7.072, 10.37, 2.378], [6.595, 1.382, 8.202], [7.707, 4.575, 4.169], [6.319, 3.359, 10.009], [10.817, 2.926, 6.068], [8.766, 4.408, 0.096], [6.245, 4.132, 7.529], [4.506, 10.433, 1.665], [8.3, 0.058, 9.639], [1.103, 2.915, 8.594], [1.334, 8.581, 5.929], [0.753, 2.601, 3.542], [2.262, 5.613, 2.011], [9.154, 2.799, 2.183], [3.356, 3.537, 7.281], [6.265, 9.174, 10.902], [1.961, 2.404, 0.722], [3.772, 2.186, 4.993], [6.353, 9.566, 7.798], [9.042, 9.569, 0.822], [1.992, 4.232, 5.198], [4.213, 6.688, 8.335], [4.605, 4.681, 5.204], [0.834, 7.612, 3.161], [4.575, 6.766, 0.138], [5.484, 0.241, 5.575], [10.27, 9.97, 4.659], [3.721, 8.899, 10.06], [8.81, 6.99, 4.437], [3.622, 1.603, 9.864], [6.744, 3.937, 1.588], [6.287, 1.374, 0.783], [2.981, 4.178, 9.91], [10.551, 4.879, 4.356], [8.438, 2.769, 8.406], [10.489, 6.188, 10.445], [5.336, 1.295, 3.197], [2.865, 8.2, 1.637], [10.153, 1.204, 8.256], [7.18, 8.973, 5.134], [8.441, 0.176, 6.887], [3.442, 7.087, 3.88], [8.23, 6.012, 9.035], [6.345, 6.503, 5.49], [2.04, 10.688, 7.454], [0.818, 10.277, 2.45], [10.306, 0.825, 0.293], [9.083, 5.425, 2.322], [10.633, 9.71, 9.736], [1.485, 7.205, 9.687], [10.487, 7.067, 7.853], [3.892, 9.046, 6.42], [1.657, 5.416, 8.07], [4.436, 3.283, 0.887], [8.294, 7.522, 7.013], [10.28, 4.832, 8.337], [6.403, 2.708, 5.278]], "Si": [[5.987, 2.937, 0.527], [9.064, 5.446, 3.977], [7.657, 7.457, 5.505], [8.413, 1.02, 8.324], [5.848, 0.329, 1.956], [2.319, 3.981, 8.435], [3.234, 2.807, 10.834], [2.305, 7.047, 2.731], [0.387, 6.189, 8.933], [2.463, 9.76, 6.2], [8.862, 5.932, 10.54], [6.775, 2.99, 8.499], [9.108, 6.073, 7.609], [5.333, 1.652, 4.791], [9.555, 10.584, 10.598], [8.394, 4.057, 1.666], [3.456, 3.648, 5.651], [0.513, 3.603, 4.754]], "Sr": [[0.385, 8.378, 0.703], [4.411, 10.812, 8.481], [2.477, 1.024, 2.788], [1.208, 0.695, 9.693], [0.424, 4.037, 1.523], [3.03, 6.709, 6.218], [4.888, 5.534, 2.483], [4.815, 9.103, 4.111], [10.455, 9.532, 7.215], [9.615, 0.508, 2.674], [6.381, 7.529, 8.983]], "Ti": [[6.643, 4.576, 5.731], [10.397, 2.994, 7.802], [6.907, 10.322, 6.387], [0.775, 9.365, 4.029], [3.353, 7.074, 9.769], [4.496, 8.6, 0.788], [7.343, 8.696, 1.19]]}}, "run_times": ["melt and quench on the learned potential PET-MAD-S 1.6 (with VASP's single points, to correct its pressure), 6 runs (97 to 103 atoms): 8,134 to 9,674 s each on 4 vCPUs (AMD EPYC).", "r²SCAN+rVV10 relaxation in VASP, 6 runs (97 to 103 atoms): 535 to 1,975 s each on 16 vCPUs (AMD EPYC, Intel Xeon).", "r²SCAN response to a field in VASP, 4 runs (97 to 103 atoms): 1,597 to 2,746 s each on 16 vCPUs (AMD EPYC, Intel Xeon).", "r²SCAN+rVV10 force constants in VASP, 4 runs (97 to 103 atoms): 489 to 1,043 s each on 16 vCPUs (AMD EPYC, Intel Xeon).", "r²SCAN+rVV10 elastic constants in VASP, 6 runs (97 to 103 atoms): 925 to 1,516 s each on 16 vCPUs (AMD EPYC, Intel Xeon).", "HSE06 levels in VASP, 4 runs (97 to 103 atoms): 224 to 294 s each on 16 vCPUs (AMD EPYC, Intel Xeon).", "r²SCAN optical spectrum in VASP, 4 runs (97 to 103 atoms): 588 to 832 s each on 16 vCPUs (AMD EPYC)."]}